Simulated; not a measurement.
{"formula": "Sr2TeAt2", "space_group": "P-3m1", "property": "relaxed structure and formation energy", "method": {"name": "r²SCAN+rVV10", "program": "our DFT code", "known_error": "On layered crystals in our tests, it missed measured formation enthalpies by 0.08 eV per atom and volumes by 1.9% on average."}, "notes": ["A learned potential took the relaxation's first steps, and DFT finished it. No distortion of lower symmetry was looked for, except any that an order of spins or orbitals brings, so the crystal may be unstable against one.", "The values with spin–orbit coupling rest on a further run, with no atom moved. All the others leave it out. In our tests on six compounds, our DFT code and VASP differed by 0.01 eV per atom on average in the coupling's effect on the formation energy.", "The hull is built from a list of measured and predicted phases of these elements, in the same method. Most of those were relaxed by a learned potential and then loosely by DFT, which in a few left the potential's cell as it was.", "Our list of phases has no other structure of this formula, so none was compared.", "Nearly all the compounds of At from which the hull is built are copies of like elements' compounds, so a missing competing phase is likelier than usual.", "Spin–orbit coupling, left out unless a result names it, is strong in At. In our r²SCAN tests it raised four astatides' formation energies by 0.2 eV per At atom, lowered KAtF₄'s by as much, and narrowed the astatides' gaps by up to 0.9 eV.", "Astatine has no stable isotope, so this crystal is radioactive.", "The gap in r²SCAN+rVV10 is typically 20 to 30% too narrow, by our tests.", "With spin–orbit coupling a gap in r²SCAN+rVV10 is usually too narrow, so it needn't be nearer the real one than the gap without."], "structure": {"cell": {"a": 4.753, "c": 11.136}, "sites": [["Sr", "2d", "1/3", "2/3", 0.172], ["Te", "1a", 0, 0, 0], ["At", "2d", "1/3", "2/3", 0.6534]], "relaxed_in": "r²SCAN+rVV10", "before_relaxation": {"source": "a guess, made by putting other elements into another crystal's structure, with its cell estimated from like compounds, by learned potentials and a fit to DFT's volumes", "space_group": "P-3m1", "cell": {"a": 4.706, "c": 11.508}, "sites": [["Sr", "2d", "1/3", "2/3", 0.1663], ["Te", "1a", 0, 0, 0], ["At", "2d", "1/3", "2/3", 0.6533]]}}, "values": {"formation_energy_eV_per_atom": -1.816, "energy_above_hull_meV_per_atom": 2, "band_gap_eV": 2.85, "gap_is_direct": false, "least_direct_gap_eV": 3.47, "density_g_per_cm3": 5.51, "volume_Å3_per_atom": 43.58, "magnetic_order": "none", "formation_energy_with_spin_orbit_eV_per_atom": -1.723, "band_gap_with_spin_orbit_eV": 2.21, "least_direct_gap_with_spin_orbit_eV": 2.83, "dimensions_of_bonding": 2, "is_polar": false, "nearest_neighbours_Å": {"Sr–Te": 3.35, "Sr–At": 3.36}, "neighbours": {"Sr": "3 Te at 3.35 Å and 3 At at 3.36 Å [SrTe₃At₃ octahedron]", "Te": "6 Sr at 3.35 Å", "At": "3 Sr at 3.36 Å"}, "lowest_mixture_of_other_formulas": [{"formula": "SrAt2", "space_group": "P-3m1", "share_of_atoms": 0.6, "formation_energy_eV_per_atom": -1.669, "structure_is_by_analogy": true}, {"formula": "SrTe", "space_group": "Fm-3m", "share_of_atoms": 0.4, "formation_energy_eV_per_atom": -2.04, "structure_is_from": "the Materials Project"}], "energy_above_that_mixture_meV_per_atom": 2}, "notes_on_the_results": {"notes": ["Through its 3 Te, Sr shares edges with 3 Sr, and corners with 9 Sr (Sr–Te–Sr 90 to 180°). That count leaves out At.", "The strongest bonds, judged by their lengths, form layers, and the shortest contact between those is At–At at 4.38 Å.", "The formation energy is relative to fcc Sr (ferromagnetic in r²SCAN+rVV10, unlike the real metal; the moments lower that metal by about 8 meV per Sr atom), trigonal Te and solid At₂ (a calculated form, as the solid has never been made).", "The relaxed crystal is itself among the listed phases, one built by analogy with a form of Sr₂TeI₂.", "No moments survive from a start with parallel spins.", "The band gap is indirect, from Γ to M. The least direct gap lies at Γ."]}, "run_times": {"relaxation_and_ground_state": ["The learned potential PET-MAD, first guess at the structure, which DFT may not use (5 atoms): 12 s on 4 vCPUs (AMD EPYC).", "Our DFT code, r²SCAN+rVV10 single point, 2 runs (5 atoms): 7 s (36 k-points) and 28 s (50 k-points, spin-polarised) on 4 vCPUs.", "Our DFT code, r²SCAN+rVV10 relaxation (5 atoms, 50 k-points, 19 steps): 80 s on 4 vCPUs (AMD EPYC).", "Our DFT code, r²SCAN+rVV10 relaxation (5 atoms, 243 k-points, 4 steps): 29 s on 16 vCPUs (Intel Xeon).", "Our DFT code, r²SCAN+rVV10 single point with band energies, 3 runs (5 atoms, 50 k-points): from 19 s (bands at 11 k-points) to 24 s (bands at 52 k-points) on 4 vCPUs (Intel Xeon), summing to 63 s.", "Our DFT code, r²SCAN+rVV10+SOC single point with band energies (5 atoms, 36 k-points, bands at 8 k-points): 35 s on 4 vCPUs (AMD EPYC).", "Our DFT code, r²SCAN+rVV10+SOC single point with band energies (5 atoms, 36 k-points, with a search for the band edges over many further k-points): 82 s on 16 vCPUs (Intel Xeon).", "Together these used 45 vCPU-minutes."]}}